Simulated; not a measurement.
{"formula": "Ag4In3Sn2", "space_group": "C2/m", "property": "electric field gradients and quadrupole couplings", "method": {"name": "r²SCAN", "program": "dft", "known_error": "In our tests on 74 crystals, 83 quadrupole couplings of various elements lay typically 10% from the measured ones, and within 25% four times in five, though small ones can be far off."}, "notes": ["The gradients are for atoms at rest. Vzz is the tensor's principal value of largest size. A coupling is the size of eQVzz/h, for the isotope's tabulated quadrupole moment Q (Stone, IAEA, INDC(NDS)-0833, 2021). A site's number counts its element's sites in the structure's order.", "Spin–orbit coupling is left out, which can move the gradients at and beside In and Sn. In our tests it moved some heavy elements' by next to nothing, and Bi's in Bi₂Se₃ by over half.", "The remaining notes are on the crystal's structure and ground state.", "r²SCAN puts grey tin, the reference for Sn, about 0.1 eV per atom too far below white tin, the metal (against the real difference in Mehl et al., arXiv:2010.07168). So a metal's formation energy can be about 0.1 eV too high for each Sn atom, as our fit to measured intermetallics also finds, with a wide scatter. That changes its energy above the hull only where elemental Sn is a competing phase."], "caution": "Some of these results are doubtful; see the notes after them.", "values": {"sites": {"Ag1": {"Vzz_1e21_V_per_m2": -4.73, "asymmetry": 0.79}, "Ag2": {"Vzz_1e21_V_per_m2": -1.72, "asymmetry": 0.73}, "In1": {"Vzz_1e21_V_per_m2": 16.7, "asymmetry": 0.49, "Vzz_axis": "at 86° to its shortest bond (to Ag)", "isotope": "115In", "quadrupole_coupling_size_MHz": 312, "highest_NQR_line_MHz": 51.0}, "In2": {"Vzz_1e21_V_per_m2": -4.44, "asymmetry": 0.2, "Vzz_axis": "towards a neighbouring In", "isotope": "115In", "quadrupole_coupling_size_MHz": 82.9, "highest_NQR_line_MHz": 13.8}, "Sn": {"Vzz_1e21_V_per_m2": -7.01, "asymmetry": 0.33}}}, "structure": {"cell": {"a": 9.882, "b": 4.558, "c": 9.65, "beta": 106.77}, "sites": [["Ag", "4i", 0.1086, 0, 0.6271], ["Ag", "4i", 0.353, 0, 0.8655], ["In", "2a", 0, 0, 0], ["In", "4i", 0.3757, 0, 0.5678], ["Sn", "4i", 0.3452, 0, 0.1752]], "relaxed_in": "r²SCAN", "starting_structure": "a calculated one from the Alexandria database"}, "ground_state": {"method": "r²SCAN", "program": "dft", "energy_above_hull_meV_per_atom": 112, "magnetic_order": "none"}, "notes_on_the_results": {"notes": ["By Löwdin's projections, In1's p orbital along the axis of Vzz holds 0.49 electrons, and the two across it 0.74 each on average; In2's p orbital along the axis of Vzz holds 0.74 electrons, and the two across it 0.68 each on average. These counts move charge from anions to cations, so they compare only between sites with like neighbours, and to about 0.03 electron. In our tests such counts followed large changes of a gradient, but not always those of about 10%.", "At Ag1, Ag2 and Sn, a coarser mesh of k-points may change the gradient by up to a quarter, or by 0.04 × 10²¹ V/m² where it is small."]}, "run_times": {"this_property": ["r²SCAN single point with electric field gradients, 2 runs (9 atoms): 17 s (960 k-points) and 56 s (1,944 k-points) on 16 vCPUs.", "r²SCAN single point (9 atoms, 480 k-points): 12 s on 16 vCPUs (AMD EPYC).", "Together these used 23 vCPU-minutes."]}}